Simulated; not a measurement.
{"formula": "BaMgSn2", "space_group": "Pnma", "property": "Bader charges", "method": {"name": "r²SCAN, with Bader's analysis of the density", "program": "our DFT code", "known_error": "In our tests on over 100 crystals, our DFT code's and VASP's mean charges of an element differed by 0.01 e in the median, and by about 0.3 e at most, in perchlorates, where our DFT code's match a calculation with all the electrons."}, "notes": ["Sites are numbered by element in the order of the structure's list, and are given only where an element's atoms differ by 0.05 e or more.", "A Bader charge is not an oxidation state: in a salt it's usually smaller, and in an alloy it also counts how the atoms share the space.", "Our own script averages the atoms' charges, and gives any maximum of the density on a bond between two like atoms of a non-metal or metalloid to those atoms.", "Electrons between the atoms, as in an electride, count as an atom's unless the density has a maximum there.", "The values leave out spin–orbit coupling."], "structure": {"cell": {"a": 8.541, "b": 4.733, "c": 12.586}, "sites": [["Ba", "4c", 0.1415, 0.25, 0.1305], ["Mg", "4c", 0.0192, 0.25, 0.6416], ["Sn", "4c", 0.1637, 0.25, 0.4317], ["Sn", "4c", 0.1709, 0.25, 0.8433]], "relaxed_in": "r²SCAN", "starting_structure": "a calculated one from the Alexandria database"}, "values": {"mean_charges_e": {"Ba": 1.23, "Mg": 1.42, "Sn": -1.32}, "charges_of_unlike_sites_e": {"Sn1": -1.28, "Sn2": -1.37}, "mean_basin_volumes_Å3": {"Ba": 30.6, "Mg": 8.9, "Sn": 43.8}}, "ground_state": {"method": "r²SCAN", "program": "our DFT code", "energy_above_hull_meV_per_atom": 52, "magnetic_order": "none"}, "run_times": {"this_property": ["Our DFT code, r²SCAN single point with Bader charges (16 atoms, 180 k-points): 19 s on 16 vCPUs (AMD EPYC)."]}}